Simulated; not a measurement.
{"formula": "Na6PbI8", "space_group": "Fm-3m", "property": "relaxed structure and formation energy", "method": {"name": "r²SCAN+rVV10", "program": "dft"}, "notes": ["A learned potential took the relaxation's first steps, and DFT finished it. No distortion of lower symmetry was looked for, except any that an order of spins or orbitals brings, so the crystal may be unstable against one.", "The values with spin–orbit coupling rest on a further run, with no atom moved. All the others leave it out. In our tests on four compounds of Pb, formation energies lay 0.12 eV per atom below measured enthalpies on average without the coupling, and 0.03 below with it.", "The hull is built from a list of measured and predicted phases of these elements, in the same method. Most of those were relaxed by a learned potential and then loosely by DFT, which in a few left the potential's cell as it was.", "Without spin–orbit coupling, which lowers free atoms of Tl, Pb, Bi and Po, the cohesive energy is too high.", "A label such as I1 counts that element's sites, in the structure's order.", "The formation energy is relative to bcc Na, fcc Pb and solid I₂.", "Our list of phases has no other structure of this formula, so none was compared.", "Without spin–orbit coupling, the gap in r²SCAN+rVV10 of a halide of Tl or Pb is typically about 10% too narrow.", "With spin–orbit coupling a gap in r²SCAN+rVV10 is usually too narrow, so it needn't be nearer the real one than the gap without."], "structure": {"cell": {"a": 12.799}, "sites": [["Na", "24d", 0, 0.25, 0.25], ["Pb", "4a", 0, 0, 0], ["I", "8c", 0.25, 0.25, 0.25], ["I", "24e", 0.2524, 0, 0]], "relaxed_in": "r²SCAN+rVV10", "before_relaxation": {"source": "a calculated one from the Alexandria database", "space_group": "Fm-3m", "cell": {"a": 13.093}, "sites": [["Na", "24d", 0, 0.25, 0.25], ["Pb", "4a", 0, 0, 0], ["I", "8c", 0.25, 0.25, 0.25], ["I", "24e", 0.2488, 0, 0]]}}, "values": {"formation_energy_eV_per_atom": -1.323, "energy_above_hull_meV_per_atom": 1, "cohesive_energy_eV_per_atom": 2.76, "band_gap_eV": 3.54, "gap_is_direct": false, "least_direct_gap_eV": 3.76, "density_g_per_cm3": 4.31, "volume_Å3_per_atom": 34.94, "magnetic_order": "none", "formation_energy_with_spin_orbit_eV_per_atom": -1.293, "band_gap_with_spin_orbit_eV": 2.86, "least_direct_gap_with_spin_orbit_eV": 3.13, "dimensions_of_bonding": 3, "is_polar": false, "nearest_neighbours_Å": {"Na–I": 3.2, "Pb–I": 3.23}, "neighbours": {"Na": "6 I at 3.20 Å [NaI₆ octahedron]", "Pb": "6 I at 3.23 Å [PbI₆ octahedron]", "I1": "6 Na at 3.20 Å", "I2": "4 Na at 3.20 Å and 1 Pb at 3.23 Å"}, "lowest_mixture_of_other_formulas": [{"formula": "NaI", "space_group": "Fm-3m", "share_of_atoms": 0.8, "formation_energy_eV_per_atom": -1.472, "structure_is_from": "the Materials Project"}, {"formula": "PbI2", "space_group": "P6_3mc", "share_of_atoms": 0.2, "formation_energy_eV_per_atom": -0.732, "structure_is_from": "the Materials Project"}], "energy_above_that_mixture_meV_per_atom": 1}, "notes_on_the_results": {"notes": ["Through its 6 I, Na shares edges with 8 Na and 2 Pb, and corners with 6 Na (Na–I–Na 179 to 180°). Through its 6 I, Pb shares edges with 12 Na.", "The relaxed crystal is itself among the listed phases, one from Alexandria.", "No moments survive from a start with parallel spins.", "The band gap is indirect, from W to L. The least direct gap lies at L."], "on_the_method": {"known_error": "On compounds with a large volume per atom in our tests, it missed measured formation enthalpies by 0.06 eV per atom and volumes by 1.7% on average. Its competing phases and elements may have used any of our builds. Put on one zero, their energies agreed within 0.13 meV per atom in nine of ten, but about one magnetic run in fifty ended in another state."}}, "run_times": {"relaxation_and_ground_state": ["The learned potential PET-MAD, first guess at the structure, which DFT may not use (15 atoms): 10 s on 4 vCPUs (AMD EPYC).", "r²SCAN+rVV10 single point, 3 runs (15 atoms): from 6 s (16 k-points) to 19 s (16 k-points, spin-polarised) on 4 vCPUs (Intel Xeon), summing to 39 s.", "r²SCAN+rVV10 relaxation (15 atoms, 16 k-points, 6 steps): 21 s on 4 vCPUs (Intel Xeon).", "r²SCAN+rVV10 single point with band energies, 3 runs (15 atoms, 16 k-points): from 9 s (bands at 21 k-points) to 18 s (bands at 22 k-points) on 16 vCPUs (Intel Xeon), summing to 37 s.", "r²SCAN+rVV10+SOC single point with band energies, 2 runs (15 atoms, 16 k-points): 7 s (with a search for the band edges over many further k-points) and 16 s (bands at 10 k-points) on 16 vCPUs.", "Together these used 21 vCPU-minutes."]}}